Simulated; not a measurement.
{"formula": "Ni3PtSe8", "space_group": "R-3m", "property": "orbital make-up of the electronic states", "method": {"name": "r²SCAN+rVV10, with Löwdin's projections of the states", "program": "our DFT code", "known_error": "In our tests on 61 crystals, our DFT code and VASP agreed within 0.05 eV on a centre and 1 point on a share nine times in ten, but another choice of orbitals often changes a share by 10 to 60% of itself, and typically moves a centre by 0.1 eV, or by 0.3 for an early metal's d and 0.7 for a metal's p."}, "notes": ["Our DFT code projects the states on free atoms' orbitals, made orthogonal by Löwdin's method, and our own script averages over energy, so counts and shares are approximate.", "A shell's centre is the mean energy of the middle 80% of its filled states, over all its element's atoms, and its marks are the means around their 10% and 90% points. Its count includes its share of the bonds, so a formally empty shell has one too.", "Energies are from the Fermi level, and states are counted down to −12 eV, or −17 for Se 4p. A shell may have gaps between its marks, so its centre is a mean and needn't be a level. Weight in a distant band can pull a mark far out, and the centre too.", "Densities of states are of both spins, and are converged to about 5%, except beside narrow peaks and in dips. Those at the Fermi level are averaged over about 0.1 eV, so beside a steep edge they take in its tail.", "The rest of the states lies in shells that aren't named, such as most elements' outer s, or in no orbital, as between the atoms. Most metals' empty p shells aren't projected on, so their neighbours' counts and shares take in part of that weight.", "These states are calculated without spin–orbit coupling, which would split Pt 5d and Se 4p."], "caution": "The crystal's structure or ground state is in some doubt; see the notes after the results.", "values": {"filled_shells": {"Ni 3d": {"electrons_per_atom": 8.6, "centre_eV": -2.94, "lower_mark_eV": -4.5, "upper_mark_eV": -1.8}, "Pt 5d": {"electrons_per_atom": 8.4, "centre_eV": -4.44, "lower_mark_eV": -6.2, "upper_mark_eV": -2.1}, "Se 4p": {"electrons_per_atom": 4.3, "centre_eV": -3.61, "lower_mark_eV": -6.2, "upper_mark_eV": -1.0}}, "states_at_the_fermi_level_per_eV_per_atom": 0.29, "mean_states_per_eV_per_atom_in_ranges_from_the_fermi_level": {"−1.5 to 0 eV": 0.43, "−0.3 to 0 eV": 0.21, "0 to 0.3 eV": 0.44, "0 to 1.5 eV": 0.72}, "shares_at_the_fermi_level_percent": {"Se 4p": 64, "Ni 3d": 30, "Pt 5d": 2, "the rest": 5}, "states_at_the_fermi_level_per_eV_per_atom_of_its_element": {"Ni 3d": 0.35, "Pt 5d": 0.062, "Se 4p": 0.28}}, "structure": {"cell": {"a": 7.106, "c": 16.557}, "sites": [["Ni", "9d", 0.5, 0, 0.5], ["Pt", "3b", 0, 0, 0.5], ["Se", "6c", 0, 0, 0.241], ["Se", "18h", 0.1606, 0.8394, 0.0895]], "relaxed_in": "r²SCAN+rVV10", "starting_structure": "a calculated one from the Alexandria database"}, "ground_state": {"method": "r²SCAN+rVV10", "program": "our DFT code", "energy_above_hull_meV_per_atom": 37, "magnetic_order": "none"}, "notes_on_the_results": {"notes": ["Within 1.5 eV of the Fermi level the density of states, per eV and atom and averaged over about 0.1 eV, is highest (1.00) at +1.25 eV. It stays above half of that from +0.23 to +1.48 eV. Within 1.5 eV of the Fermi level it is lowest (0.20) at −0.20 eV.", "The remaining notes are on the crystal's structure and ground state.", "The crystal's relaxation moved far from the starting structure.", "The crystal's relaxation began in space group C2/m with 12 atoms in the primitive cell, and ended within 0.03 Å of the higher symmetry of space group R-3m."]}, "run_times": {"this_property": ["Our DFT code, r²SCAN+rVV10 single point with density of states (12 atoms, 6×6×6 k-mesh, 12×12×12 k-mesh for the density of states): 70 s on 16 vCPUs (AMD EPYC)."]}}